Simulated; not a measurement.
{"formula": "CuCr4VSe8", "space_group": "F-43m", "property": "refractive index and optical absorption", "method": {"name": "r²SCAN by independent particles, moved to HSE06's gap, without excitons, local fields, phonons or spin–orbit coupling", "program": "dft", "known_error": "We have no test on magnets, and in our tests on 54 other crystals with direct gaps over 1.2 eV, it missed the refractive index measured below the gap by 3% on average."}, "notes": ["HSE06 can open a false gap in a magnetic chalcogenide, pnictide or intermetallic compound of V, Cr, Fe, Co or Ni that is really a metal, or make a real gap far too wide: in one of our tests three times the measured one.", "The onsets share the error of HSE06's gap. In our tests on 44 magnetic insulators of 3d metals, HSE06 missed the measured gap, mostly an edge of absorption, by 0.7 eV on average, and was usually too wide.", "The remaining notes are on the crystal's structure and ground state.", "r²SCAN can choose the wrong magnetic order, or give one to a crystal that really has none."], "caution": "Some of these results are doubtful; see the notes after them.", "structure": {"cell": {"a": 10.51}, "sites": [["Cu", "4a", 0, 0, 0], ["Cr", "16e", 0.6281, 0.6281, 0.6281], ["V", "4c", 0.25, 0.25, 0.25], ["Se", "16e", 0.3837, 0.3837, 0.3837], ["Se", "16e", 0.8671, 0.8671, 0.8671]], "relaxed_in": "r²SCAN", "starting_structure": "a calculated one from the Open Quantum Materials Database"}, "values": {"refractive_index_at_long_wavelengths": 3.72, "electronic_permittivity": 13.8, "refractive_index_at_589_nm": 2.64, "abbe_number": null, "onset_of_direct_absorption_at_1_per_μm_eV": 1.29, "onset_above_band_gap_eV": 0.35, "onset_of_direct_absorption_at_10_per_μm_eV": 1.29, "direct_absorption_at_589_nm_per_μm": 21, "efficiency_of_an_ideal_solar_cell_0.5_μm_thick_by_direct_absorption_percent": 21.3}, "ground_state": {"method": "r²SCAN", "program": "dft", "energy_above_hull_meV_per_atom": 19, "magnetic_order": "ferromagnetic"}, "notes_on_the_results": {"notes": ["Every transition is moved up by 0.72 eV, which makes the least direct gap 1.29 eV, as in HSE06. The band gap in HSE06 is 0.94 eV, and without phonons nothing is absorbed between the two.", "The transition across r²SCAN's least direct gap, at L, is weak: its Kane energy 2|p|²/m is 0.96 eV, as a mean over polarisations. Several states lie at each end, and the Kane energy is summed over those at one end. The first transition at that point whose mean Kane energy is 1 eV or more lies 1.81 eV higher. But absorption is strong just above that gap, so the transition across the least direct gap doesn't describe the edge.", "Up to 8 eV, the mean ε₂, smoothed, has peaks of 23 at 1.5 eV and 10 at 3.9 eV.", "Light of 589 nm lies above the direct gap, so the index there is the real part of a complex one, which we haven't tested and which can change fast with the wavelength. The index rises by 0.5277 from 656 to 486 nm, for an Abbe number of 3.1, which doesn't count, since the crystal absorbs at or near those wavelengths.", "Sunlight (AM1.5G) offers 51.5 mA/cm² above the band gap of 0.94 eV, of which a film 500 nm thick on a mirror, with no reflection at its front, absorbs 36.2 by direct transitions. With only the radiative loss of a perfect absorber with that gap, a film's efficiency would be 21.3%. With so indirect a gap a real film also absorbs with a phonon's help, as silicon does, and could be far more efficient. That is as uncertain as the absorption near the edge.", "The shift exceeds the gap that it corrects, so the strength of the absorption near the edge is uncertain. Where that absorption is strong, the index is uncertain too, even at long wavelengths. In a magnet one shift for all transitions is crude, and those within an ion's own shell, which colour many such crystals, are missing.", "The remaining notes are on the crystal's structure and ground state.", "Without a U, the gap in r²SCAN of a compound with moments on an open d shell can be several times too narrow."]}, "run_times": {"this_property": ["HSE06 single point with band energies (14 atoms, 3×3×3 k-mesh, bands at 3 k-points, spin-polarised): 79 s on 16 vCPUs (AMD EPYC).", "PBEsol+U single point, 7 runs (14 atoms, 2×2×2 k-mesh, spin-polarised): 7 to 15 s each on 4 vCPUs (AMD EPYC), summing to 82 s.", "PBEsol+U search for the lowest filling of the orbitals (14 atoms, 2×2×2 k-mesh, spin-polarised, light settings): 30 s on 4 vCPUs (AMD EPYC).", "HSE06 single point with band energies (14 atoms, 3×3×3 k-mesh, bands at 3 k-points, spin-polarised): 2.7 min on 16 vCPUs (AMD EPYC).", "r²SCAN single point with independent-particle optics, 2 runs (14 atoms, 5×5×5 k-mesh, spin-polarised): 95 s (1 k-point for the optics, 46 empty bands) and 12 min (81 empty bands) on 4 vCPUs (AMD EPYC).", "Together these used 2.1 vCPU-hours."]}}